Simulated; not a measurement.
{"formula": "NbFeSi2", "space_group": "Pbam", "property": "magnetic ground state among collinear orders", "method": {"name": "r²SCAN", "program": "dft", "known_error": "On metals of V to Ni other than oxides and halides in our tests, it told rightly whether a magnet has a net moment or is an antiferromagnet in 82 of 96, made strong magnets' net moments 14% too large on average, and gave moments to 13 of 22 that have no magnetic order. Its competing phases and elements may have used any of our builds. Put on one zero, their energies agreed within 0.13 meV per atom in nine of ten, but about one magnetic run in fifty ended in another state."}, "notes": ["The moments are spins alone, and a site's is that within a sphere whose radius is about 0.4 of its atom's shortest bond.", "A label such as Fe1 counts that element's sites, in the structure's order.", "r²SCAN puts the magnetic metals Cr, Fe and Co too low in energy beside many of their compounds, so one that has been made can seem unstable, most of all where that element is among its competing phases.", "Plain r²SCAN's moments in the antiferromagnetic metals that we tested were about right where the measured ones are large, but 1 to 2 μB too high where those are about 2 μB or less. Plain r²SCAN also gives moments, small or large, to many metals that have no magnetic order."], "caution": "Some of these results are doubtful; see the notes after them.", "values": {"magnetic_order": "antiferromagnetic", "kind_of_order_is_decided_in_this_method": true, "net_moment_μB_per_formula_unit": 0.0, "site_moments_μB": {"Fe1": [1.41, -1.41], "Fe2": [0.88, -0.88]}, "list_of_orders": [{"order": "the ground state's order (spins opposed in all of the Fe1–Fe2 pairs at 2.55 Å, all of the Fe2–Fe2 pairs at 3.77 Å, none of the Fe1–Fe2 pairs at 4.28 Å and all of the Fe2–Fe2 pairs at 4.34 Å)", "energy_meV_per_magnetic_atom": -3.3}, {"order": "spins opposed in 3/4 of the Fe1–Fe2 pairs at 2.55 Å, half of the Fe2–Fe2 pairs at 3.77 Å, 1/4 of the Fe1–Fe2 pairs at 4.28 Å and half of the Fe2–Fe2 pairs at 4.34 Å", "energy_meV_per_magnetic_atom": -0.8}, {"order": "parallel spins (0.4 to 0.7 μB on Fe)", "energy_meV_per_magnetic_atom": 0}]}, "structure": {"cell": {"a": 8.652, "b": 9.656, "c": 7.536}, "sites": [["Nb", "4g", 0.1674, 0.18, 0], ["Nb", "8i", 0.1718, 0.4514, 0.2451], ["Fe", "4e", 0, 0, 0.2438], ["Fe", "8i", 0.0892, 0.7458, 0.2492], ["Si", "4g", 0.0397, 0.618, 0], ["Si", "4g", 0.1233, 0.8929, 0], ["Si", "4h", 0.0429, 0.6211, 0.5], ["Si", "4h", 0.1147, 0.8961, 0.5], ["Si", "8i", 0.1618, 0.1807, 0.3456]], "relaxed_in": "r²SCAN", "starting_structure": "a calculated one from the Materials Project"}, "ground_state": {"method": "r²SCAN", "program": "dft", "energy_above_hull_meV_per_atom": 31}, "notes_on_the_results": {"notes": ["By their coarse meshes of k-points, the list's energies can be several meV off.", "Spins are opposed in all of the Fe1–Fe2 pairs at 2.57 Å and in all of the Fe1–Fe1 pairs at 3.67 Å.", "This is the lowest state found from 77 collinear starts. The list's distances and energies, per Fe, are from rougher runs with fewer k-points, on the structure relaxed from parallel spins. With the two compared states relaxed and with the full k-points, this state lies 13.3 meV per Fe below parallel spins. The list leaves out further states, from +0.1 up.", "This order ends lower than in the list, after a relaxation that shifts atoms by up to 0.04 Å."]}}